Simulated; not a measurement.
{"material": "Fm-3m Rh(111) on I4/mmm WSi₂(001)", "family": "joints between two conductors", "design": {"substrate": "WSi2", "film": "Rh", "fit": 1}, "method": "One abrupt interface between two stoichiometric slabs in vacuum, at 0 K, with the film strained to the substrate. Indices are on the axes of each space group's standard setting. Each crystal was relaxed beforehand in r²SCAN+rVV10 in VASP. The learned potential PET-MAD ranked its faces and endings, and with D3 chose the arrangement, and but for magnetic metals and some other magnets set the film's thinning and inner displacements and each slab's far face, which DFT holds as they are. r²SCAN+rVV10 in our DFT code (PAW, 480 eV, dipole correction) relaxed up to 6 Å on each side of the interface, and the same atoms of each slab alone, for up to three pairs of endings. The values are those of the pair with the highest work of separation less the cost of its two cuts, which is the potential's less what the bare slabs gain in DFT.", "check_against_measurements": {"summary": "The works were compared with published values for 30 pairs. The 6 pairs of solid elements, whose values rest on estimated surface energies, were 0.27 J/m² off (root mean square), but the 24 of a metal on a carbide, nitride or boride, mostly measured as liquid drops and then raised by 28% (the median by which the solid metals' calculated surface energies exceed their liquids' measured surface tensions), were 1.3 J/m² too high on average, and their differences hardly beat predicting none (1.15 against 1.26 J/m²). The work functions of 41 faces, nearly all of elements, were 0.31 eV off, and 0.11 eV too low on average. Works between other compounds, and the distance, are unchecked. About a fifth of the library was added after this comparison: most of its magnets, ordered alloys and semimetals, every crystal of over 24 atoms, and those with Pr, Nd or a noble gas.", "properties": {"work of separation": {"bar": "missed, with an error in a change of 1.18 J/m², against a bar of 0.45 and 1.44 for predicting no change", "least_change_taken_as_resolved": "1.45 J/m²"}, "contact potential": {"bar": "missed, with an error in a change of 0.41 eV, against a bar of 0.30 and 0.82 for predicting no change", "least_change_taken_as_resolved": "0.45 eV"}}}, "warnings": ["Nothing tests how far the two crystals would react in time, or whether this interface could be grown. Other faces, endings or oxygen contents can give very different values."], "substrate": {"formula": "WSi2", "space_group": "I4/mmm", "lattice_lengths_A": [3.204, 3.204, 7.795], "face": "(001)", "cells_in_the_ending": 1, "outer_planes_before_relaxing": "Si, W at 1.3 Å, Si at 2.6 Å", "on_the_relaxed_bare_face": "each element's outermost atom lies at a depth of 0.0 Å for Si and 1.2 Å for W", "bare_work_function_eV": 4.62}, "film": {"formula": "Rh", "space_group": "Fm-3m", "lattice_lengths_A": [3.795, 3.795, 3.795], "face": "(111)", "cells_in_the_ending": 1, "outer_planes_before_relaxing": "Rh, Rh at 2.2 Å", "note": "The lattice lengths are the unstrained crystal's, and the bare levels the strained film's.", "bare_work_function_eV": 5.23}, "fit": "5 cells of Rh(111) on 3 of WSi₂(001), with [1-21] along [110], in 30.8 Å² and 57 atoms; the film is strained by +1.3% and −2.5% in the plane and +0.5% along its normal", "values": {"work_of_separation_J_per_m2": 5.18, "shortest_distance_across_A": 2.27, "contact_potential_eV": 0.61}, "standard_errors": {}, "definitions": {"work_of_separation_J_per_m2": "The energy to part the interface into two relaxed slabs, with the film still strained.", "shortest_distance_across_A": "The shortest distance between an atom of the substrate and one of the film.", "contact_potential_eV": "The film's work function less the substrate's, on the bare faces that join."}, "search": ["the learned potential PET-MAD, with D3's dispersion, relaxed 32 placings, and has a work of separation of 5.22 J/m² for this one", "WSi₂ ends, before relaxing and in one cell of its face, in Si, W at 1.3 Å, Si at 2.6 Å"], "other_endings": [], "bonding": "shortest distance across 2.27 Å (Rh–Si, the film's atom first); contacts within 1.17 times their covalent radii and 0.7 Å of both atoms' shortest: Rh–Si 29.2 per nm² at 2.27–2.84 Å", "structure": {"cell_A": [[3.204, 3.204, 0.0], [-6.407, 3.204, 0.0], [0.0, 0.0, 36.0]], "symbols": "Si W Si Si W Si Si W Si Si W Si Si W Si Si W Si Si W Si Si W Si Si W Si Rh Rh Rh Rh Rh Rh Rh Rh Rh Rh Rh Rh Rh Rh Rh Rh Rh Rh Rh Rh Rh Rh Rh Rh Rh Rh Rh Rh Rh Rh", "substrate_atoms": 27, "positions_from_the_learned_potential_A": [[-1.6, 4.8, 6.52], [-3.2, 3.2, 7.79], [-1.6, 4.8, 9.04], [-3.2, 3.2, 10.35], [-1.6, 4.81, 11.64], [-3.2, 3.21, 12.93], [-1.59, 4.8, 14.24], [-3.19, 3.2, 15.5], [-1.67, 4.87, 16.75], [-4.8, 4.8, 6.52], [-6.4, 3.2, 7.79], [-4.8, 4.8, 9.04], [-3.2, 6.41, 10.35], [1.6, 1.6, 11.64], [-6.4, 3.2, 12.93], [1.6, 1.61, 14.24], [-0.0, 0.01, 15.49], [-4.75, 4.76, 16.74], [-1.6, 1.6, 6.52], [0.0, 3.2, 7.79], [-1.6, 1.6, 9.04], [0.0, 3.2, 10.35], [-1.6, 1.6, 11.64], [0.0, 3.2, 12.94], [-1.6, 1.6, 14.24], [-0.01, 3.2, 15.52], [-1.59, 1.57, 16.75], [-3.04, 5.81, 29.48], [-1.56, 5.37, 27.33], [-2.64, 4.29, 25.16], [-3.07, 5.77, 22.96], [-1.59, 5.31, 20.78], [-2.77, 4.16, 18.6], [-1.76, 1.32, 29.48], [-0.28, 0.88, 27.33], [1.85, 3.01, 25.16], [-1.79, 1.29, 22.98], [-0.31, 0.84, 20.8], [1.78, 2.99, 18.48], [0.8, 1.96, 29.48], [-4.12, 4.73, 27.33], [-5.2, 3.65, 25.16], [0.77, 1.93, 22.97], [-4.18, 4.69, 20.79], [-5.32, 3.52, 18.55], [-3.68, 3.25, 29.48], [-2.2, 2.8, 27.33], [-3.28, 1.73, 25.16], [-3.72, 3.21, 22.95], [-2.24, 2.76, 20.8], [-0.11, 4.85, 18.42], [-1.12, 3.89, 29.48], [0.36, 3.45, 27.33], [-0.71, 2.37, 25.16], [-1.15, 3.85, 22.97], [0.35, 3.43, 20.8], [-0.74, 2.34, 18.68]], "relaxed_positions_A": [[-1.6, 4.8, 6.52], [-3.2, 3.2, 7.79], [-1.6, 4.8, 9.04], [-3.2, 3.2, 10.35], [-1.6, 4.81, 11.64], [-3.21, 3.21, 12.94], [-1.6, 4.8, 14.25], [-3.2, 3.2, 15.52], [-1.67, 4.85, 16.77], [-4.8, 4.8, 6.52], [-6.4, 3.2, 7.79], [-4.8, 4.8, 9.04], [-3.2, 6.41, 10.35], [1.6, 1.6, 11.64], [-6.4, 3.2, 12.94], [1.6, 1.6, 14.25], [-0.0, 0.01, 15.51], [-4.77, 4.75, 16.76], [-1.6, 1.6, 6.52], [0.0, 3.2, 7.79], [-1.6, 1.6, 9.04], [0.0, 3.2, 10.35], [-1.6, 1.6, 11.64], [0.0, 3.2, 12.95], [-1.6, 1.61, 14.25], [-0.0, 3.21, 15.53], [-1.59, 1.59, 16.78], [-3.05, 5.8, 29.55], [-1.56, 5.36, 27.4], [-2.64, 4.29, 25.23], [-3.08, 5.77, 23.03], [-1.59, 5.31, 20.84], [-2.75, 4.17, 18.67], [-1.77, 1.32, 29.55], [-0.28, 0.88, 27.4], [1.84, 3.0, 25.23], [-1.8, 1.29, 23.05], [-0.31, 0.84, 20.88], [1.79, 2.97, 18.51], [0.8, 1.96, 29.55], [-4.13, 4.72, 27.4], [-5.2, 3.65, 25.23], [0.76, 1.93, 23.04], [-4.18, 4.7, 20.85], [-5.32, 3.54, 18.61], [-3.69, 3.24, 29.55], [-2.21, 2.8, 27.4], [-3.28, 1.72, 25.23], [-3.73, 3.2, 23.02], [-2.24, 2.76, 20.88], [-0.12, 4.86, 18.44], [-1.13, 3.88, 29.55], [0.36, 3.44, 27.4], [-0.72, 2.36, 25.23], [-1.16, 3.85, 23.04], [0.34, 3.43, 20.85], [-0.76, 2.32, 18.76]], "largest_force_eV_per_A": 0.019}, "run_times": ["structure search with the learned potential PET-MAD and D3 (57 atoms): 91 s on 16 vCPUs (AMD EPYC).", "r²SCAN+rVV10 relaxation of a slab in our DFT code, 3 runs (27 to 57 atoms): 27 to 113 s each on 16 vCPUs (AMD EPYC, Intel Xeon).", "r²SCAN+rVV10 single point of a slab in our DFT code, 3 runs (27 to 57 atoms): 28 to 129 s each on 16 vCPUs (AMD EPYC)."]}